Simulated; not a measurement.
{"formula": "Ga3AlAs4", "space_group": "P-43m", "property": "a dopant's or impurity's charge states, levels and formation energy", "of": {"defect": "N on As's site"}, "series": ["Guests on As's site in Ga3AlAs4 (P-43m)", "N on As's site in different crystals"], "results": {"r²SCAN": {"method": {"name": "r²SCAN supercell at one k-point, searched from several starting structures in PBEsol, corrected for its size, and set against HSE06's band edges, with the energies of the states that are stable or nearly so from a larger supercell of 96 atoms at four k-points", "program": "VASP 6.6.1 for the supercells and the alignment of the band edges, and our DFT code for the host's permittivities, gap in HSE06 and competing phases, with our own scripts for the search, the relaxations and the size correction", "known_error": "As it's run here, against 16 measured levels of s and p elements on a site (12 in Si or Ge), this method was 0.09 eV off on average, or 7% of the gap (34% at worst), where guessing mid-gap is 31% off. That passed our mark. It gave no value for 2 more. The tests of the method as it's run here weren't blind: the calculation, and our rules for which values count, were refined after results on those cases had been seen, though nothing was fitted to them. Formation energies were checked only for 8 interstitial 3d metals in Si, and were 0.43 eV (16%) from measured ones on average, and mostly too low.", "formation_energies": "They are VASP's, all raised by 0.11 eV, which is our DFT code's difference from it on single points at a charge of 0, each with its own elements. That is because VASP's PAW files here are lighter."}, "values": {"host_band_gap_in_HSE06_eV": 1.67, "stable_charges": [0], "transition_levels": [], "formation_energy_with_fermi_level_at_valence_band_top_eV": {"0": 3.03}, "formation_energy_with_fermi_level_in_mid_gap_eV": 3.03, "growth_for_these_energies": {"favours_the_defect": "most", "chemical_potentials_from_elements_at_0_K_eV": {"N": -2.01, "As": 0.0}, "in_equilibrium_with": ["solid AlAs from the Materials Project", "solid AlN from the Materials Project"]}}, "bader_charges": {"method": "Bader's partition of r²SCAN's density in our DFT code, on VASP's structures and spins, in units of e. They are usually much smaller than formal charges.", "by_the_cell's_charge": {"0": {"guest": -1.76, "atom_that_it_replaces": -1.1, "nearest_neighbours": [{"element": "Ga", "count": 3, "mean_charge": 0.96, "in_the_perfect_crystal": 0.77}, {"element": "Al", "count": 1, "mean_charge": 2.18, "in_the_perfect_crystal": 2.1}]}}}, "second_code": {"method": "Our DFT code repeated the stable states in r²SCAN as single points on VASP's structures and spins, with its own PAW files and its own energies of the elements. It then searched each for a lower electronic state, with the spin free and the atoms held. The structures, the band edges, any change in a larger supercell and any hydrogen-like estimate are taken from the first calculation, so those aren't checked.", "formation_energy_from_the_elements_in_mid_gap": {"VASP_eV": 0.92, "dft_eV": 1.03, "difference_as_percent": 12.1}, "search_by_charge": {"0": "It found no state more than 0.05 eV lower."}}}, "HSE06": {"method": {"name": "HSE06 supercell at one k-point, with the atoms relaxed from where r²SCAN left them after a search in PBEsol, and corrected for its size, with r²SCAN's changes of energy in a larger supercell of 96 atoms at four k-points", "program": "Our DFT code, after the semilocal runs in VASP 6.6.1, with our own scripts for the search, the relaxations and the size correction", "known_error": "As it's run here, against 18 measured levels of s and p elements on a site (13 in Si or Ge), this method was 0.08 eV off on average, or 9% of the gap (36% at worst), and mostly too high, where guessing mid-gap is 32% off. That passed our mark. The tests of the method as it's run here weren't blind: the calculation, and our rules for which values count, were refined after results on those cases had been seen, though nothing was fitted to them."}, "values": {"host_band_gap_eV": 1.67, "stable_charges": [0], "transition_levels": []}}, "DD-RSH-CAM": {"method": {"name": "DD-RSH-CAM supercell at one k-point, with the atoms relaxed from where r²SCAN left them after a search in PBEsol, and corrected for its size, with r²SCAN's changes of energy in a larger supercell of 96 atoms at four k-points", "program": "Our DFT code, after the semilocal runs in VASP 6.6.1, with our own scripts for the search, the relaxations and the size correction", "known_error": "As it's run here, against 16 measured levels of s and p elements on a site (13 in Si or Ge), this method was 0.10 eV off on average, or 10% of the gap (42% at worst), and mostly too high, where guessing mid-gap is 31% off. That passed our mark. It gave no value for 2 more. The tests of the method as it's run here weren't blind: the calculation, and our rules for which values count, were refined after results on those cases had been seen, though nothing was fitted to them."}, "values": {"host_band_gap_eV": 1.89, "stable_charges": [0], "transition_levels": []}}}, "agreement": "The functionals r²SCAN, HSE06 and DD-RSH-CAM agree that this defect stays neutral, with no donor or acceptor level. These results aren't independent: the hybrids start from r²SCAN's structures and spins, or from each other's, and try no other charge, and r²SCAN takes HSE06's band edges.", "formation_energy_from_the_elements_in_mid_gap": {"about": "The guest comes from its element at 0 K, and any atom that it replaces returns to its own, so no compound limits their chemical potentials. The Fermi level is in the middle of HSE06's gap, and each method has its own lowest charge there. The elements have r²SCAN's structures and magnetic orders in each method, but for weak moments and moves worth under 0.05 eV, and any change that r²SCAN found in a larger supercell is added in each. Unless it's noted otherwise, the r²SCAN and rev-vdW-DF2 values are VASP's, shifted by our DFT code's difference from it on single points in r²SCAN. The HSE06 value comes from the same code and supercells as its levels, with no dispersion forces. The rev-vdW-DF2 value comes from single points in VASP on r²SCAN's structures and spins, at each charge within 0.5 eV of the lowest in r²SCAN. HSE06's and rev-vdW-DF2's formation energies haven't been checked against measurements.", "r²SCAN": {"program": "VASP, shifted towards our DFT code", "charge": 0, "energy_eV": 1.03}, "HSE06": {"program": "our DFT code", "charge": 0, "energy_eV": 1.18, "by_charge_with_fermi_level_at_valence_band_top_eV": {"0": 1.18}}, "rev-vdW-DF2": {"program": "VASP, shifted towards our DFT code", "charge": 0, "energy_eV": 0.51}, "agreement": {"on_the_sign": "they agree", "spread_eV": 0.67, "spread_as_percent_of_the_mean_size": 74}}, "explaining_quantities": {"about": "These are for the first supercell, and the charges that came out stable, except those whose energy is only an estimate. Each functional relaxes from the last one's structure, and stops once it's predicted to gain under 8 meV more (16 in r²SCAN, after its first step), so distances may be a few hundredths of an Å off its own minimum, or still the last one's. One k-point can split bonds that should be equal, by as much as 6% for a soft centre in a narrow gap, and so a splitting of that size doesn't show a real distortion. A guest's move off its site may be false too. Orbitals are Kohn–Sham ones at the supercell's one k-point, which misses the band edges, and count from that functional's own valence-band top with no correction for the cell's charge, so they aren't transition levels. The nearest atoms needn't all be bonded.", "host_band_edges_on_r²SCAN's_structure_with_the_mean_potentials_aligned": {"r²SCAN": {"valence_band_top_eV": 0.0, "conduction_band_bottom_eV": 1.28}, "HSE06": {"valence_band_top_eV": -0.18, "conduction_band_bottom_eV": 1.49}}, "host_static_permittivity_in_r²SCAN_principal_values": [12.6, 12.6, 12.6], "r²SCAN": {"moments_and_shares": "within VASP's atomic spheres", "nearest_atoms_of_the_replaced_atom_Å": {"Al": [2.45], "Ga": [2.46, 2.46, 2.46]}, "by_charge": {"0": {"no_atom_moved_in_this_functional": true, "nearest_atoms_Å": {"Al": [1.95], "Ga": [2.08, 2.09, 2.09]}, "guest_off_its_site_Å": 0.04, "largest_move_of_a_host_atom_Å": 0.46, "the_cell's_moment_μB": 0, "highest_filled_orbital": {"eV": -0.56, "percent_on_the_guest": 0}, "lowest_empty_orbital": {"eV": 1.67, "percent_on_the_guest": 9}}}}, "HSE06": {"moments_and_shares": "Hirshfeld's and Voronoi's, in our DFT code", "nearest_atoms_of_the_replaced_atom_Å": {"Al": [2.45], "Ga": [2.46, 2.46, 2.46]}, "by_charge": {"0": {"no_atom_moved_in_this_functional": true, "nearest_atoms_Å": {"Al": [1.95], "Ga": [2.08, 2.09, 2.09]}, "guest_off_its_site_Å": 0.04, "largest_move_of_a_host_atom_Å": 0.46, "the_cell's_moment_μB": 0, "highest_filled_orbital": {"eV": -0.59, "percent_on_the_guest": 0}, "lowest_empty_orbital": {"eV": 2.07, "percent_on_the_guest": 7}}}}, "DD-RSH-CAM": {"moments_and_shares": "Hirshfeld's and Voronoi's, in our DFT code", "nearest_atoms_of_the_replaced_atom_Å": {"Al": [2.45], "Ga": [2.46, 2.46, 2.46]}, "by_charge": {"0": {"no_atom_moved_in_this_functional": true, "nearest_atoms_Å": {"Al": [1.94], "Ga": [2.09, 2.09, 2.09]}, "guest_off_its_site_Å": 0.04, "largest_move_of_a_host_atom_Å": 0.46, "the_cell's_moment_μB": 0, "highest_filled_orbital": {"eV": -0.57, "percent_on_the_guest": 0}, "lowest_empty_orbital": {"eV": 2.12, "percent_on_the_guest": 7}}}}}, "structure": {"host": {"relaxed_in": "r²SCAN", "relaxed_by": "our DFT code", "cell": {"a": 5.671}, "sites": [["Ga", "3c", 0, 0.5, 0.5], ["Al", "1a", 0, 0, 0], ["As", "4e", 0.2498, 0.2498, 0.2498]], "starting_structure": "an ordered model of a disordered alloy, made by putting other elements into a structure from the Materials Project or the Crystallography Open Database and relaxing it with the learned potential PET-OMat"}, "defect_in_r²SCAN": {"supercell_vectors_Å": [[-5.671, -5.671, 5.671], [-5.671, 5.671, 5.671], [-5.671, 0.0, -11.342]], "the_16_nearest_atoms_from_the_guest_by_charge_Å": {"0": [["Al", -1.14, -1.12, -1.12], ["Ga", 1.22, -1.18, 1.21], ["Ga", 1.22, 1.22, -1.18], ["Ga", -1.19, 1.22, 1.22], ["As", 0.01, -2.7, -2.72], ["As", -2.73, -2.71, 0.02], ["As", -2.73, 0.01, -2.72], ["As", 0.01, -2.72, 2.79], ["As", 0.01, 2.78, -2.73], ["As", 2.79, -2.73, 0.01], ["As", -2.74, 2.79, 0.02], ["As", 0.01, 2.78, 2.77], ["As", 2.79, 0.03, -2.76], ["As", 2.78, 2.78, 0.01], ["As", 2.78, 0.02, 2.77], ["As", -2.75, 0.03, 2.81]]}}}, "notes": {"on all the methods": ["Charges from +2 to −2 were calculated, in a supercell of 48 atoms whose images lie 9.8 Å apart. There, at one mean-value k-point, away from Γ, VASP relaxed 27 defect structures with PBEsol, and then, with r²SCAN, the best at each charge that the defect held. A relaxation stops, often at its first step in the second functional, once it is predicted to gain under 4 meV more in the first or 8 meV in the second (16 after its first step), and that gain is counted. One that runs out of steps may have up to 50 meV left. The size correction (after Kumagai and Oba) uses a static permittivity of 12.6. Of the structures in PBEsol, 4 began from random distortions, at a charge of 0. Where PBEsol left other forms near the best there, the lowest few were relaxed in r²SCAN too. Last, one in PBEsol began from the best structure of a nearby charge. That stage found no clearly lower state that is counted.", "An electron that might trap itself beside it wasn't sought.", "Only the nearest neighbours are listed, so longer bonds may be left out.", "Every value leaves out spin–orbit coupling, which in r²SCAN narrows the host's gap by 0.10 eV (8%).", "The host was relaxed with its symmetry kept. On a coarser k-mesh that both codes took, VASP's gap with the supercell's PAW files differs from our DFT code's in HSE06 by −0.017 eV (−1.0%), and in DD-RSH-CAM by −0.084 eV (−4.5%). The conduction-band bottom is set by our DFT code's gap, so depths below it from VASP's cells would change by as much against VASP's own.", "DD-RSH-CAM's share of exact exchange comes from the electronic permittivity in r²SCAN, and wasn't made self-consistent. Fitted to the screening in the random-phase approximation on r²SCAN's bands, its inverse range is 1.20 Å⁻¹.", "The search can still miss a lower structure. In 91 settled defects of a random sample, twelve further random starting structures at each charge that they held lowered the least energy at some Fermi level by over 0.1 eV in 11, in r²SCAN's first supercell. The median of those falls was 0.4 eV (17% of the gap), and the largest 1.9 eV. Counting unstable charges too, 27 of 424 states fell by over 0.1 eV. This record's values include no such further random structures.", "To scale any error here, 0.1 eV is 6% of this crystal's gap in HSE06. The tests and other runs of ours that the methods' notes cite mostly used earlier builds of the programs."], "on r²SCAN": ["Aligned by the mean electrostatic potential, HSE06's valence-band top lies 0.18 eV below r²SCAN's, and its conduction-band bottom 0.21 eV above r²SCAN's, whose gap is 1.28 eV with the supercell's settings. Unless it is said below, a deep level stays put while those edges move, so its depth changes by that edge's shift.", "With r²SCAN, VASP also relaxed the states that are stable or nearly so in a larger supercell, of 96 atoms whose images lie 13.9 Å apart, and corrected them likewise. That changed their energies by 0.00 eV at 0. In that cell they and the perfect crystal were last relaxed with four k-points in place of one, which by itself changed their energies by up to 0.01 eV. The results include those changes, while the structures are the first cell's. Any other charge takes the change of the nearest one that was repeated. Counting from the valence-band top, the first cell alone gave no level in the gap.", "The defect is neutral at every Fermi level, with no level in the gap.", "At a charge of 0, it has 1 Al at 1.95 Å and 3 Ga at 2.09 Å, where As had 1 Al at 2.45 Å and 3 Ga at 2.46 Å.", "These energies put the crystal 3 meV per atom above its competing phases of other formulas, which is within the functional's error, so it is taken as level with them, which narrows the chemical potentials' range or fixes them.", "With the Fermi level at the valence-band top, the formation energy is 5.50 eV at a charge of +2 and 7.60 eV at −2. By these runs those charges are never stable, and in a larger cell the defect may not keep them.", "N₂ is taken as no richer than at 1000 K and 1 bar, and all else is at 0 K.", "The chemical potentials rest on energies at 0 K in r²SCAN, by our DFT code, of the elements, the host and any competing phases, each relaxed within its symmetry and searched for lower magnetic states in small cells. Those phases were picked from lists of known and predicted crystals by earlier calculations and learned potentials' estimates, so one may have been missed. Unmeasured cells that seem to be only the host with a little of the guest weren't counted.", "The formation energy depends only on the difference between the two chemical potentials, and other pairs may give the same."], "on HSE06": ["Our DFT code then relaxed the perfect cell and three of the defect's structures in HSE06, on the same lattice. The perfect cell's atoms hardly moved. The valence-band top and the gap of 1.67 eV are HSE06's by our DFT code for the crystal's own cell, whose atoms were relaxed likewise, but on a k-mesh and with its symmetry kept. That hardly changed the gap.", "At each structure's end our DFT code searched for a lower electronic state, with the net spin free. The atoms were held in that search, so it can miss a state that is lower only once they have moved. For the states that count it found none more than 0.03 eV lower.", "With r²SCAN, VASP also relaxed the states that are stable or nearly so in a larger supercell, of 96 atoms whose images lie 13.9 Å apart, and corrected them likewise. That changed their energies by 0.00 eV at 0. In that cell they and the perfect crystal were last relaxed with four k-points in place of one, which by itself changed their energies by up to 0.01 eV. HSE06 wasn't run in that cell, and its energies at those charges are given the same changes. Any other charge takes the change of the nearest one that was repeated.", "The defect is neutral at every Fermi level, with no level found in the gap. No positive state was found to be stable in the gap. No negative state was found to be stable in the gap (though the crossing (0/−2) lies only 0.48 eV inside the conduction band).", "Counting from the valence-band top, the study from r²SCAN's energies, in the same gap, has no level in the gap.", "At a charge of 0, it has 1 Al at 1.95 Å and 3 Ga at 2.09 Å, where As had 1 Al at 2.45 Å and 3 Ga at 2.46 Å.", "The defect's own relaxation in HSE06 gained 0.01 eV at +2, 0.00 eV at 0 and 0.02 eV at −2."], "on DD-RSH-CAM": ["Our DFT code then relaxed the perfect cell and three of the defect's structures in DD-RSH-CAM, on the same lattice. The perfect cell's atoms moved by up to 0.01 Å, which gained 0.01 eV, and the defect's structures were given the same moves beforehand. The valence-band top and the gap of 1.89 eV are DD-RSH-CAM's by our DFT code for the crystal's own cell, whose atoms were relaxed likewise, but on a k-mesh and with its symmetry kept. That widened the gap by 0.01 eV. DD-RSH-CAM's share of exact exchange falls from 100% at short range to 9% at long range, which is the inverse of the crystal's electronic permittivity, and is half way between at 0.4 Å.", "At each structure's end our DFT code searched for a lower electronic state, with the net spin free. The atoms were held in that search, so it can miss a state that is lower only once they have moved. For the states that count it found none more than 0.03 eV lower.", "With r²SCAN, VASP also relaxed the states that are stable or nearly so in a larger supercell, of 96 atoms whose images lie 13.9 Å apart, and corrected them likewise. That changed their energies by 0.00 eV at 0. In that cell they and the perfect crystal were last relaxed with four k-points in place of one, which by itself changed their energies by up to 0.01 eV. DD-RSH-CAM wasn't run in that cell, and its energies at those charges are given the same changes. Any other charge takes the change of the nearest one that was repeated.", "The defect is neutral at every Fermi level, with no level found in the gap. No positive state was found to be stable in the gap. No negative state was found to be stable in the gap (though the crossing (0/−2) lies only 0.31 eV inside the conduction band).", "Counting from the valence-band top, the study from r²SCAN's energies, in HSE06's gap of 1.7 eV, has no level in the gap.", "At a charge of 0, it has 1 Al at 1.94 Å and 3 Ga at 2.09 Å, where As had 1 Al at 2.45 Å and 3 Ga at 2.46 Å.", "At a charge of −2 it can rearrange, but the best such structure that was found misses being stable by 0.62 eV where it comes nearest: it has 1 Al at 1.86 Å and 3 Ga at 1.96 to 2.43 Å, where As had 1 Al at 2.45 Å and 3 Ga at 2.46 Å, and lies 0.5 Å off the site.", "The defect's own relaxation in DD-RSH-CAM gained 0.02 eV at +2, 0.00 eV at 0 and 0.02 eV at −2."]}, "run_times": ["HSE06 single point, with a search for lower states, in our DFT code (48 atoms): 288 s on 8 vCPUs (AMD EPYC).", "HSE06 relaxation, with a search for lower states, in our DFT code, 4 runs (48 atoms): 244 to 644 s each on 8 vCPUs (AMD EPYC, Intel Xeon).", "HSE06 band edges of the host in our DFT code, 2 runs (8 atoms): 12 to 20 s each on 16 vCPUs (AMD EPYC).", "HSE06 relaxation of the host's own cell in our DFT code (8 atoms): 14 s on 8 vCPUs (AMD EPYC).", "DD-RSH-CAM single point, with a search for lower states, in our DFT code (48 atoms): 351 s on 8 vCPUs (AMD EPYC).", "DD-RSH-CAM relaxation, with a search for lower states, in our DFT code, 4 runs (48 atoms): 218 to 1,144 s each on 8 vCPUs (AMD EPYC, Intel Xeon).", "DD-RSH-CAM band edges of the host in our DFT code, 2 runs (8 atoms): 13 to 18 s each on 16 vCPUs (AMD EPYC).", "DD-RSH-CAM relaxation of the host's own cell in our DFT code (8 atoms): 29 s on 8 vCPUs (Intel Xeon).", "HSE06 single point of a reference in our DFT code, 2 runs (2 atoms): 8 to 65 s each on 8 vCPUs (AMD EPYC).", "r²SCAN single point, with a search for lower states, in our DFT code, 2 runs (48 atoms): 50 to 63 s each on 8 vCPUs (AMD EPYC, Intel Xeon).", "r²SCAN single point of a reference in our DFT code, 2 runs (2 atoms): 3 to 7 s each on 8 vCPUs (AMD EPYC)."]}